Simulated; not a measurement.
{"material": "amorphous B₆₄H₁₆Si₁₂C₈ at 2.343 g/cm³", "family": "covalent amorphous films", "design": {"base": "B", "second": "H", "second_percent": 16, "third": "C", "third_percent": 8, "fourth": "Si", "fourth_percent": 12, "packing": 101}, "nominal_atomic_percent": {"B": 64.0, "C": 8.0, "H": 16.0, "Si": 12.0}, "method": "One cell of this glass, which learned potentials quenched from the melt and DFT then relaxed. One cell's values scatter about the glass's. Springs hindered gas molecules from forming while it was hot, and where there is Si they also hinder any O from bonding to C or H. The density is an input. So fast a quench leaves far more dangling bonds than a real film has, and the composition may really crystallise or unmix. VASP then calculated the cells in r²SCAN+rVV10 at one k-point, without spin. A cell counts as relaxed if no force is over 0.15 eV/Å. A learned potential proposes how the ions follow a strain or a field, and directions in which it slides are pinned. That can leave one cell's modulus a fifth too high. The moduli are Voigt's averages, an upper bound. Neighbours are counted within 0.4 Å of the sum of their covalent radii but not across four-membered rings, and their means are over the atoms other than hydrogen. The mean bond length averages each kind of bond's median, and leaves out bonds to hydrogen. The formation energy is from the elements' crystals and molecules, whose runs had their own cutoff and k-meshes, with no correction. The electrons' responses are plain r²SCAN's. The spectrum is of independent electrons on a finer mesh, with the empty bands raised by HSE06's shift. The index is at 633 nm, from ε∞ in a finite field, with that spectrum's dispersion. A defect's absorption can pull a cell's index below √ε∞.", "check_against_measurements": {"summary": "Against measurements on deposited films, at their measured densities, this method's mean error, and its root-mean-square error in a change, were: Young's modulus 15% high and 31% (9 cases, and 4 with no value); index 31% high and 76% (10 cases, and 7 with no value); dielectric constant κ 4% low and 23% (13 cases, and 1 with no value). Over amorphous materials of all sorts, they were 1% high and 2% for 50 bond lengths, and 1% high and 13% for 53 coordination numbers. The index did no better than predicting no change. No formation energy or thermal conductivity was compared.", "properties": {"Young's modulus": {"bar": "missed, with an error in a change of 31%, against a bar of 22% and 143% for predicting no change", "least_change_taken_as_resolved": "37%"}, "dielectric constant κ": {"bar": "missed, with an error in a change of 23%, against a bar of 15% and 40% for predicting no change", "least_change_taken_as_resolved": "27%"}, "mean bond length": {"bar": "missed, with an error in a change of 2.7% among films, against a bar of 2% and 22% for predicting no change", "least_change_taken_as_resolved": "4%"}, "mean coordination number": {"bar": "missed, with an error in a change of 13% (15% among films), against a bar of 10% and 69% for predicting no change", "least_change_taken_as_resolved": "17%"}}, "failed": {"refractive index": "an error in a change of 76%, against a bar of 3.5% and 18% for predicting no change"}}, "atoms_in_the_cell": {"B": 72, "C": 9, "H": 18, "Si": 14}, "density_g_per_cm3": 2.343, "youngs_modulus_gpa": 231.1, "mean_coordination": 5.295, "mean_bond_length_angstrom": 1.822, "formation_energy_ev_per_atom": 0.236, "pressure_gpa": 4.693, "bulk_modulus_gpa": 149.56, "shear_modulus_gpa": 93.0, "failures": [], "structure_from_the_learned_potential": {"cubic_cell_side_angstrom": 9.725, "positions_angstrom": {"B": [[5.961, 6.245, 0.895], [5.187, 3.864, 9.254], [3.987, 3.05, 8.21], [1.055, 9.595, 0.91], [3.815, 6.701, 8.381], [4.133, 6.316, 5.844], [1.988, 8.182, 3.354], [0.519, 3.523, 4.997], [1.111, 6.756, 6.162], [6.538, 4.591, 8.206], [7.814, 6.072, 0.755], [2.662, 7.828, 8.844], [5.543, 1.591, 5.959], [8.216, 2.057, 7.045], [7.62, 1.54, 8.514], [1.174, 1.437, 1.651], [3.54, 1.367, 4.012], [5.31, 7.068, 2.325], [9.556, 7.188, 4.935], [4.667, 0.879, 2.87], [9.118, 6.199, 2.014], [7.805, 3.224, 8.267], [5.483, 4.217, 4.214], [3.763, 5.292, 2.025], [5.971, 4.557, 6.513], [4.668, 1.504, 7.576], [2.417, 0.871, 0.46], [6.078, 3.214, 5.462], [6.33, 7.886, 3.345], [2.08, 4.161, 5.209], [5.348, 6.948, 9.148], [9.541, 1.27, 4.17], [9.086, 6.245, 6.306], [5.397, 4.567, 1.325], [6.327, 4.275, 2.733], [7.893, 1.434, 4.219], [8.978, 4.47, 5.949], [3.047, 7.814, 2.083], [8.675, 2.386, 2.909], [7.992, 4.003, 2.641], [0.496, 5.381, 7.23], [6.859, 0.868, 7.026], [4.572, 3.945, 2.753], [9.196, 4.381, 4.029], [8.475, 5.803, 4.759], [2.158, 5.266, 6.647], [5.57, 8.703, 4.684], [2.338, 5.808, 5.043], [4.511, 5.454, 0.228], [6.594, 2.657, 9.424], [9.711, 6.02, 3.574], [1.209, 4.756, 3.814], [3.243, 7.021, 4.188], [3.731, 2.389, 2.563], [4.67, 3.04, 6.547], [8.541, 7.63, 1.37], [4.663, 4.495, 7.632], [7.214, 1.994, 5.659], [6.024, 0.929, 8.615], [2.312, 6.797, 0.417], [4.065, 8.11, 5.297], [7.68, 9.006, 1.061], [1.364, 6.903, 4.269], [6.917, 6.081, 8.986], [1.048, 3.868, 6.596], [5.602, 7.341, 5.662], [7.589, 3.676, 6.545], [4.951, 2.117, 9.215], [4.858, 0.548, 4.739], [9.342, 8.78, 0.243], [2.581, 8.693, 0.553], [7.82, 8.441, 2.738]], "C": [[1.47, 0.262, 6.723], [2.981, 5.387, 0.672], [9.4, 8.44, 8.415], [3.613, 5.667, 7.247], [5.543, 5.69, 5.451], [3.9, 6.636, 2.79], [9.44, 2.128, 1.517], [8.576, 4.884, 1.386], [2.564, 2.216, 1.458]], "H": [[4.453, 1.634, 0.426], [3.513, 8.7, 6.156], [1.73, 4.431, 2.794], [0.354, 5.492, 8.419], [2.775, 3.187, 8.514], [1.165, 2.95, 7.319], [3.86, 0.653, 7.454], [6.944, 2.654, 0.847], [0.638, 0.375, 6.034], [0.424, 2.148, 4.963], [9.094, 9.368, 7.913], [2.39, 0.51, 6.215], [9.335, 1.821, 6.848], [2.434, 0.946, 4.31], [2.434, 1.083, 9.026], [8.877, 3.676, 8.764], [5.055, 1.952, 2.296], [1.316, 0.997, 7.507]], "Si": [[5.941, 8.904, 9.691], [6.683, 5.991, 3.989], [2.192, 3.745, 0.42], [4.274, 9.33, 1.428], [9.613, 3.689, 0.55], [0.923, 7.649, 1.583], [3.68, 3.192, 4.795], [6.556, 0.223, 3.305], [8.143, 7.188, 7.797], [7.051, 8.715, 6.342], [1.242, 0.221, 3.277], [1.371, 8.295, 7.472], [8.507, 0.934, 0.432], [8.654, 9.019, 4.516]]}}, "structure_relaxed_by_dft": {"cubic_cell_side_angstrom": 9.725, "positions_angstrom": {"B": [[5.962, 6.254, 0.918], [5.139, 3.848, 9.301], [3.968, 3.025, 8.238], [0.996, 9.616, 0.903], [3.741, 6.697, 8.39], [4.133, 6.316, 5.894], [1.939, 8.207, 3.366], [0.535, 3.547, 4.972], [1.091, 6.749, 6.18], [6.496, 4.534, 8.304], [7.802, 6.051, 0.749], [2.629, 7.803, 8.884], [5.544, 1.539, 6.096], [8.251, 2.09, 7.034], [7.573, 1.559, 8.514], [1.156, 1.472, 1.63], [3.555, 1.38, 4.035], [5.429, 7.025, 2.407], [9.508, 7.193, 4.902], [4.649, 0.85, 2.874], [9.153, 6.223, 1.962], [7.812, 3.254, 8.195], [5.558, 3.95, 4.079], [3.808, 5.3, 1.995], [6.023, 4.591, 6.571], [4.549, 1.508, 7.629], [2.407, 0.85, 0.447], [6.056, 3.254, 5.525], [6.36, 7.927, 3.406], [2.136, 4.177, 5.209], [5.333, 6.943, 9.184], [9.537, 1.288, 4.124], [9.038, 6.22, 6.301], [5.354, 4.539, 1.298], [6.349, 4.145, 2.651], [7.876, 1.428, 4.205], [8.975, 4.465, 5.883], [3.001, 7.754, 2.113], [8.646, 2.311, 2.872], [8.051, 4.008, 2.647], [0.48, 5.367, 7.174], [6.987, 0.876, 7.006], [4.615, 3.834, 2.698], [9.213, 4.412, 4.002], [8.458, 5.825, 4.715], [2.179, 5.216, 6.658], [5.664, 8.714, 4.792], [2.361, 5.835, 5.038], [4.538, 5.487, 0.208], [6.611, 2.88, 9.343], [9.717, 6.069, 3.563], [1.229, 4.802, 3.796], [3.309, 7.025, 4.248], [3.748, 2.339, 2.51], [4.624, 3.017, 6.616], [8.449, 7.641, 1.343], [4.67, 4.478, 7.686], [7.184, 1.985, 5.652], [5.97, 0.827, 8.461], [2.327, 6.798, 0.455], [4.095, 8.165, 5.339], [7.634, 9.028, 1.013], [1.385, 6.952, 4.345], [6.906, 6.063, 9.004], [1.125, 3.849, 6.567], [5.617, 7.406, 5.799], [7.61, 3.641, 6.465], [5.002, 2.095, 9.21], [4.791, 0.508, 4.875], [9.285, 8.745, 0.212], [2.532, 8.714, 0.545], [7.762, 8.544, 2.669]], "C": [[1.435, 0.223, 6.723], [2.979, 5.37, 0.674], [9.38, 8.393, 8.416], [3.602, 5.624, 7.297], [5.635, 5.858, 5.688], [3.921, 6.627, 2.805], [9.41, 2.137, 1.486], [8.631, 4.892, 1.381], [2.554, 2.195, 1.432]], "H": [[4.6, 1.594, 0.452], [3.579, 8.74, 6.247], [1.744, 4.473, 2.771], [0.339, 5.467, 8.369], [2.733, 3.195, 8.52], [1.218, 2.919, 7.286], [3.716, 0.674, 7.523], [7.022, 2.876, 0.738], [0.539, 0.329, 6.11], [0.469, 2.189, 4.938], [9.126, 9.35, 7.93], [2.304, 0.441, 6.116], [9.384, 1.901, 6.85], [2.396, 1.06, 4.287], [2.424, 1.095, 9.017], [8.934, 3.663, 8.691], [4.967, 1.871, 2.133], [1.359, 0.976, 7.506]], "Si": [[5.886, 8.871, 9.652], [6.589, 5.965, 4.086], [2.237, 3.723, 0.388], [4.256, 9.262, 1.484], [9.604, 3.692, 0.507], [0.931, 7.704, 1.653], [3.752, 3.175, 4.816], [6.521, 0.26, 3.336], [8.07, 7.201, 7.763], [7.171, 8.785, 6.302], [1.287, 0.257, 3.27], [1.352, 8.263, 7.488], [8.57, 0.913, 0.375], [8.7, 9.055, 4.441]]}}, "run_times": ["melt and quenches on learned NEPs in LAMMPS, and an anneal on PET-MAD-S 1.6, 6 runs (112 to 113 atoms): 10,174 to 10,470 s each on 4 vCPUs (AMD EPYC).", "r²SCAN+rVV10 relaxation in VASP, 6 runs (112 to 113 atoms): 394 to 1,111 s each on 16 vCPUs (AMD EPYC, Intel Xeon).", "r²SCAN response to a field in VASP, with no result, 2 runs: 45 to 1,455 s each on 16 vCPUs (AMD EPYC, Intel Xeon).", "r²SCAN+rVV10 elastic constants in VASP, 6 runs (112 to 113 atoms): 594 to 1,712 s each on 16 vCPUs (AMD EPYC, Intel Xeon).", "HSE06 levels in VASP, 4 runs (112 to 113 atoms): 44 to 62 s each on 16 vCPUs (AMD EPYC).", "r²SCAN optical spectrum in VASP, 4 runs (112 to 113 atoms): 221 to 286 s each on 16 vCPUs (AMD EPYC, Intel Xeon).", "r²SCAN response to a field in VASP, 2 runs (112 to 113 atoms): 422 to 734 s each on 16 vCPUs (AMD EPYC, Intel Xeon).", "r²SCAN+rVV10 force constants in VASP, 2 runs (112 to 113 atoms): 467 to 645 s each on 16 vCPUs (AMD EPYC)."]}